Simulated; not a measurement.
{"formula": "Ba4HfTi3O12", "space_group": "I4mm", "property": "barrier to an ion's migration", "of": {"ion": "O", "charge": -2, "mechanism": "vacancy", "path": "the easiest that leads in all three directions"}, "method": {"name": "r²SCAN in a supercell, on paths from nudged elastic bands in the learned potential PET-MAD", "program": "The DFT code, with UPET 0.3.1 and ASE 3.30 for the paths", "known_error": "For doubly charged ions in crystals without moments we have compared only four barriers with measurements, which plain r²SCAN missed by 0.1 to 0.3 eV, three of them too low."}, "notes": ["The barrier is the least energy, above the lowest form of one isolated vacancy, at which the hops that were found join into one network in three directions. The energy to make the vacancy, its binding to other defects, and zero-point motion are left out.", "The supercell has 80 atoms and repeats every 11.4 Å, with the crystal's lattice held. The vacancy is made by removing O²⁻, against a uniform background charge, so no polaron goes with it.", "The potential's own values come from structures that the learned potential PET-MAD relaxed and DFT didn't. The potential was trained on r²SCAN, and has no notion of charge.", "An element's sites are numbered in the order in which the structure lists them.", "Fixed settings of the search for hops, unless a run says otherwise: BFGS relaxes the defect's forms to 0.015 eV/Å or for 150 steps, whichever comes first. A band starts with 5 to 9 images between its ends, and has springs of 1 eV/Å² and the improved tangent. FIRE moves it to 0.3 eV/Å or for 25 steps, and then, with its top image climbing and looser limits for the others, to 0.04 eV/Å or for 80 steps. A band that passes a resting place is split there. A top image that hasn't settled is then moved on its own, by BFGS. A hop is given up if its ends relax to other places, if over 0.12 eV/Å is left on its top image, or if an atom jumps over 2.2 Å between images. In a larger cell BFGS relaxes each form and saddle to 0.01 eV/Å or for 110 steps, with a saddle kept from moving along its band. Any band still running 120 minutes into the search is stopped, and so is any relaxation at 180 minutes.", "Fixed settings of DFT's correction of a hop: it takes up to 10 quasi-Newton steps, which start from the potential's force constants and move no atom over 0.2 Å. They end once the next is predicted to change the energy by under 0.02 eV, or 0.06 after the last that is allowed, and that change is added. A saddle whose first forces reach 0.15 eV/Å (rms) is also tested by a step off it, if any step is left.", "The values leave out spin–orbit coupling.", "The remaining notes are on the crystal's structure and ground state.", "The gap in r²SCAN is typically 20 to 30% too narrow, by our tests."], "caution": "Some of these results are doubtful; see the notes after them.", "structure": {"cell": {"a": 8.061, "c": 8.185}, "sites": [["Ba", "8c", 0.2493, 0.2493, 0], ["Hf", "2a", 0, 0, 0.2527], ["Ti", "2a", 0, 0, 0.7507], ["Ti", "4b", 0, 0.5, 0.2377], ["O", "2a", 0, 0, 0.0001], ["O", "2a", 0, 0, 0.5129], ["O", "4b", 0, 0.5, 0.0154], ["O", "8d", 0.2496, 0, 0.7557], ["O", "8d", 0.2574, 0, 0.2584]], "relaxed_in": "r²SCAN", "starting_structure": "an ordered model of a disordered alloy, made by putting other elements into a structure from the Materials Project or the Crystallography Open Database and relaxing it with the learned potential PET-OMat"}, "values": {"barrier_in_all_three_directions_eV": 0.64, "hops_calculated_in_DFT": [{"between": "O4 and O4", "length_Å": 2.85, "direction": "along ⟨110⟩", "saddle_above_the_lowest_form_eV": 0.61}, {"between": "O3 and O4", "length_Å": 2.82, "direction": "along ⟨101⟩", "saddle_above_the_lowest_form_eV": 0.61}, {"between": "O3 and O4", "length_Å": 2.93, "direction": "along ⟨101⟩", "saddle_above_the_lowest_form_eV": 0.64}], "energy_above_the_lowest_form_eV": {"O3": 0.0, "O4": 0.0}, "neighbours_of_the_moving_ion": {"at_the_limiting_saddle": "1 Ti at 1.76 Å and 2 Ba at 2.52 Å", "nearest_other_atom_there": "O at 2.60 Å", "nearest_Ti_there_had_they_not_moved": "1.57 Å", "nearest_Ti_when_it_is_on_its_lattice_site": "2 at 2.02 Å"}, "by_the_learned_potential_alone": {"barrier_in_all_three_directions_without_size_correction_eV": 0.79, "energies_along_the_limiting_hop_without_size_correction_eV": [0.0, 0.23, 0.61, 0.79, 0.47, 0.1, 0.05], "limiting_hop_bows_by_Å": 0.1}}, "ground_state": {"method": "r²SCAN", "program": "dft", "energy_above_hull_meV_per_atom": 8, "magnetic_order": "none"}, "notes_on_the_results": {"notes": ["In PET-MAD the perfect supercell is slightly unstable: relaxed from small random shifts, its atoms end up to 0.14 Å from their sites, and its energy falls by 4.5 meV per atom, or 0.36 eV in all. The hops are those of the distorted supercell, with one of each kind standing for the rest.", "As the potential relaxes it in this supercell, without DFT, the vacancy is lowest at O3. It is 0.07 eV higher at O4, 0.89 eV higher at O2, 0.94 eV higher at O1 and 1.03 eV higher at O5.", "The barrier isn't corrected for the strain between the defect and its periodic copies, which is often worth 0.1 eV. The potential's correction, from a cell of 320 atoms (16.1 Å), wasn't applied, since its energies, on structures that it relaxed and DFT didn't, shift there against each other by up to 0.10 eV, which for an anion's vacancy may come from a change of its charge in the potential, and not from strain. By a sum over point charges, the charge's interaction with its copies makes the barrier too high by about 0.5 eV divided by the static permittivity, which wasn't calculated.", "On the potential's vacancy and saddle, r²SCAN found forces of 0.11 eV/Å (rms). Relaxing them in r²SCAN moved atoms by up to 0.04 Å. That took 1 step for the vacancy and 1 step for the saddle.", "The easiest path, which crosses the crystal in the ab plane, takes 0.61 eV, by a calculation that rests partly on structures which only the potential relaxed.", "In the supercell the potential has 0.78 eV for the saddle that limits its own easiest path, and on the same structures, with no atom moved, a second potential, PET-OMat, has 0.66 eV.", "The search follows a limited number of forms and hops, and can miss a lower path. Of 22 candidate hops, 8 were followed to a saddle."]}, "run_times": {"this_property": ["The learned potential PET-MAD, relaxations and nudged elastic bands for a vacancy's hops (79 atoms, at least 8 paths, minima and saddles relaxed again with 319 atoms): 4.4 min on 16 vCPUs (Intel Xeon).", "The learned potential PET-MAD, finite-difference Hessian to precondition DFT's steps, 5 runs (79 atoms): 68 to 77 s each on 4 vCPUs (Intel Xeon), summing to 6.0 min.", "r²SCAN single point, 10 runs (79 atoms, 1 k-point, charged cell): 18 to 26 s each on 4 vCPUs (AMD EPYC), summing to 3.5 min.", "Together these used 1.8 vCPU-hours."]}}